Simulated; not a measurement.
{"formula": "AgS4", "space_group": "C2/m", "property": "optical response and colour of a metal", "method": {"name": "r²SCAN+rVV10", "program": "dft", "known_error": "In our tests on 21 metals, its reflectance near 633 nm missed the measured one by 4 percentage points in the median, but by 19 to 28 in copper, TiN and AuAl₂, and in an earlier test by 38 in VN."}, "notes": ["The spectrum is that of independent particles, without local fields or spin–orbit coupling. The free electrons' damping isn't calculated, but taken as 0.1 eV. The transitions between bands are smeared by 0.1 eV, and their lifetimes, which would smooth peaks and dips, are left out.", "A reflectance is a flat surface's at normal incidence, and the colour is that of its mirror reflection in daylight. They and ε are means over polarisations. The film is free-standing and has that mean ε, and the sunlight is AM1.5G. The sphere is far smaller than the wavelength, and a value for a range is a mean over photon energy. The dip is the lowest clear local minimum from 390 to 750 nm, and its place is only rough.", "r²SCAN+rVV10 puts the filled d bands of Ag too high, so any transitions from them begin too low, in a true metal by some tenths of an eV. Local fields would change ε most for light polarised perpendicular to its layers.", "The lowest plasmon is taken as the first energy at which ε₁ rises through zero with an ε₂ under 2, or under 5 if that zero is sharp. The strongest peak of energy loss can lie far higher. Over 8 eV ε₁ often grazes zero, so the plasmon can be many eV wide, and another zero could have counted. Its energy hasn't been tested against measurement."], "structure": {"cell": {"a": 9.271, "b": 3.885, "c": 7.974, "beta": 125.04}, "sites": [["Ag", "2a", 0, 0, 0], ["S", "4i", 0.3974, 0, 0.522], ["S", "4i", 0.4642, 0, 0.1717]], "relaxed_in": "r²SCAN+rVV10", "starting_structure": "a calculated one from the Alexandria database"}, "values": {"unscreened_plasma_energy_of_free_electrons_eV": 2.43, "least_unscreened_plasma_energy_over_polarisations_eV": 0.57, "polarisation_of_plasmon_and_onset": "in the direction in which the crystal conducts best", "lowest_plasmon_eV": 19.9, "interband_onset_eV": 1.35, "reflectance_percent": {"450 nm": 20, "550 nm": 24, "633 nm": 21, "650 nm": 20}, "permittivity_at_633_nm": {"ε1": 5.4, "ε2": 2.1}, "dip_in_reflectance": {"wavelength_nm": 720, "reflectance_percent": 19}, "interband_ε2": {"0.5 eV": 7.7, "0.75 eV": 9.0, "1 eV": 10, "1.25 eV": 3.8, "1.5 eV": 2.5, "2 eV": 2.1, "3 eV": 3.6, "5 eV": 5.1}, "colour_CIELAB": {"L*": 55, "a*": -6, "b*": 4, "C*": 7}, "sunlight_absorbed_by_an_opaque_piece_percent": 69, "daylight_through_a_10_nm_film_percent": 63, "width_of_hyperbolic_range_eV": 0.59, "absorption_of_a_small_sphere_in_water_um2_per_um3": {"400 to 700 nm": 11, "700 to 1350 nm": 14}, "mean_interband_ε2_from_800_to_2500_nm": 6.9}, "ground_state": {"method": "r²SCAN+rVV10", "program": "dft", "energy_above_hull_meV_per_atom": 110, "magnetic_order": "none"}, "notes_on_the_results": {"notes": ["The free electrons' plasma energy is 2.43 eV (3.7 along b, 1.9 along c and 0.6 perpendicular to the bc plane). The plasmon is given for light polarised in the direction in which the crystal conducts best. That polarisation's ε₁ first rises through zero at 1.54 eV, but with an ε₂ of 2.5 that is too damped to count as a plasmon. With such a loss a zero counts only if its width is under a fifth of its energy, and this one's width is 1.49 eV. The lowest zero that is sharp, or has little loss, is the plasmon at 19.90 eV.", "Up to 8 eV, the mean ε₂ of the transitions between bands has local peaks of 9.8 at 0.9 eV, 5.8 at 2.4 eV, 5.5 at 3.7 eV and 5.6 at 5.4 eV. For light polarised in the direction in which the crystal conducts best, the ε₂ of the transitions between bands first reaches 1 at 1.35 eV. A clear window, in which it stays under 1 just above the plasmon, is looked for only where the plasmon lies under 5 eV.", "At 633 nm, by axis, ε is 0.76 + 2.4i along b, 6.4 + 0.82i at 49° from a and 9.1 + 3.0i at 14° from c. Depending on the polarisation, the reflectance runs from 16 to 27%, a contrast of 11 points.", "Between 0.5 and 5 eV, a small sphere of it in water absorbs with its most prominent peak at 1.22 eV, where its cross-section for each volume is 43 μm² per μm³ and ε is −3.4 + 1.1i for the polarisation that absorbs most. The sphere's plasmon needs ε₁ near −3.5 and a small ε₂.", "From 0.33 eV to 0.92 eV the crystal is hyperbolic: ε₁ is negative for one polarisation and positive for another, and in both larger in size than ε₂. The loss matters least at 0.68 eV, where ε is −24 + 4.7i along b and 5.2 + 1.0i nearly perpendicular to the bc plane. Its lower end is set by the positive ε₁, and just beyond it ε is 2.5 + 2.9i at 7° from a. Its upper end is set by the positive ε₁, and just beyond it ε is 5.0 + 8.4i at 58° from c. The next widest such range is from 0.96 to 1.32 eV."]}, "run_times": {"this_property": ["r²SCAN+rVV10 single point with independent-particle optics (5 atoms, 576 k-points, 288-point k-mesh for the optics, 56 bands, k·p interpolation between the k-points): 43 s on 4 vCPUs (Intel Xeon)."]}}